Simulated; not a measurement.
{"formula": "Ti5S8", "space_group": "Pm", "property": "band gap", "method": {"name": "HSE06, without phonons or spin–orbit coupling", "program": "dft", "known_error": "In our tests HSE06 left no gap in two magnets that are measured to have one of about 1 eV or more."}, "notes": ["The calculation keeps the crystal's symmetry, so it could miss a gap that needs orbitals or charges to order, or atoms to pair.", "The remaining notes are on the crystal's structure and ground state.", "Without a U, r²SCAN+rVV10 can turn an insulating sulfide or selenide with moments into a metal, as r²SCAN did GaV₄S₈ in our tests, though most such metals had no gap in HSE06 either.", "r²SCAN+rVV10 can give a metal moments that are too large, or that the real one lacks, and can choose the wrong order."], "caution": "Some of these results are doubtful; see the notes after them.", "values": {"band_gap_eV": 0.0, "sizes_of_the_largest_moments_within_atomic_spheres_μB": {"Ti": 0.85}}, "structure": {"cell": {"a": 5.927, "b": 3.416, "c": 11.743, "beta": 99.18}, "sites": [["Ti", "1a", 0, 0, 0], ["Ti", "1a", 0.0859, 0, 0.2673], ["Ti", "1a", 0.5053, 0, 0.5077], ["Ti", "1b", 0.4862, 0.5, 0.0019], ["Ti", "1b", 1.0026, 0.5, 0.4997], ["S", "1a", 0.2038, 0, 0.6216], ["S", "1a", 0.3668, 0, 0.1296], ["S", "1a", 0.6228, 0, 0.8857], ["S", "1a", 0.7835, 0, 0.3767], ["S", "1b", 0.122, 0.5, 0.8796], ["S", "1b", 0.3051, 0.5, 0.377], ["S", "1b", 0.7089, 0.5, 0.6257], ["S", "1b", 0.8693, 0.5, 0.1319]], "relaxed_in": "r²SCAN+rVV10", "starting_structure": "a calculated one from the Alexandria database"}, "ground_state": {"method": "r²SCAN+rVV10", "program": "dft", "energy_above_hull_meV_per_atom": 41, "band_gap_eV": 0.0, "magnetic_order": "antiferromagnetic"}, "notes_on_the_results": {"notes": ["HSE06's run for the gap ends with other moments than the ground state's: the net moment per formula unit goes from 0.00 to 0.44 μB and the moment on one Ti goes from 0.04 to 0.41 μB.", "The remaining notes are on the crystal's structure and ground state.", "Another structure of this formula, one from the Materials Project in space group C2/m, lies 37 meV per atom below the crystal."]}, "run_times": {"this_property": ["HSE06 single point with band energies, 2 runs (26 atoms, 36 k-points, bands at 10 k-points, spin-polarised): 19 to 48 min each on 32 vCPUs (AMD EPYC).", "PBEsol+U single point, 2 runs (26 atoms, 8 k-points, spin-polarised): 33 to 44 s each on 4 vCPUs (AMD EPYC).", "PBEsol+U search for the lowest filling of the orbitals (26 atoms, 8 k-points, spin-polarised, light settings): 6.2 min on 4 vCPUs (AMD EPYC).", "PBEsol+U single point, 4 runs (26 atoms, 8 k-points, spin-polarised): 51 to 59 s each on 4 vCPUs (AMD EPYC), summing to 3.7 min.", "Together these used 37 vCPU-hours."]}}